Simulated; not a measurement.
{"formula": "Li2PuN2", "space_group": "P-3m1", "property": "orbital make-up of the electronic states", "method": {"name": "r²SCAN, with Löwdin's projections of the states", "program": "our DFT code", "known_error": "In our tests on 61 crystals, our DFT code and VASP agreed within 0.05 eV on a centre and 1 point on a share nine times in ten, but another choice of orbitals often changes a share by 10 to 60% of itself, and typically moves a centre by 0.1 eV, or by 0.3 for an early metal's d and 0.7 for a metal's p."}, "notes": ["Our DFT code projects the states on free atoms' orbitals, made orthogonal by Löwdin's method, and our own script averages over energy, so counts and shares are approximate.", "A shell's centre is the mean energy of the middle 80% of its filled states, over all its element's atoms, and its marks are the means around their 10% and 90% points. Its count includes its share of the bonds, so a formally empty shell has one too.", "What a shell has below the lowest energy that is counted, as in the 2s bands of N, O and F, is left out, so its count can be short.", "Energies are from the Fermi level, and states are counted down to −12 eV. A shell may have gaps between its marks, so its centre is a mean and needn't be a level. Weight in a distant band can pull a mark far out, and the centre too.", "In reality the 5f states of Pu are much changed by spin–orbit coupling and by correlation, which are left out, so their figures are only a rough guide.", "Densities of states are of both spins, and are converged to about 5%, except beside narrow peaks and in dips. Those at the Fermi level are averaged over about 0.1 eV, so beside a steep edge they take in its tail.", "The rest of the states lies in shells that aren't named, such as most elements' outer s, or in no orbital, as between the atoms. Most metals' empty p shells aren't projected on, so their neighbours' counts and shares take in part of that weight.", "The d shell of Pu is wide enough to take in part of the neighbours' states, so its weight in the filled states and at the Fermi level can be too high.", "The remaining notes are on the crystal's structure and ground state.", "A partly filled 5f shell has several states in r²SCAN, and a calculation can end in one that is up to 0.1 eV per atom above the lowest, with another gap and another ranking of the magnetic orders. In our tests, r²SCAN's volumes for metals with moments on plutonium ran from 6% too small to 10% too large.", "The ground state's moments on plutonium are the spins alone, without the orbital moments that spin–orbit coupling brings. The real moments on plutonium, and their order, may be quite different, and in many such metals they vanish.", "DFT can miss strong correlation in the 5f bands of plutonium, so the real states at the Fermi level may be quite different.", "r²SCAN can give a metal moments that are too large, or that the real one lacks, and can choose the wrong order."], "caution": "The crystal's structure or ground state is in some doubt; see the notes after the results.", "structure": {"cell": {"a": 3.498, "c": 5.467}, "sites": [["Li", "2d", "1/3", "2/3", 0.3939], ["Pu", "1a", 0, 0, 0], ["N", "2d", "1/3", "2/3", 0.7728]], "relaxed_in": "r²SCAN", "starting_structure": "a calculated one, made by putting other elements into a structure from the Materials Project or the Crystallography Open Database and relaxing it with the learned potential PET-OMat"}, "values": {"filled_shells": {"Pu 6d": {"electrons_per_atom": 1.7, "centre_eV": -3.57, "lower_mark_eV": -4.7, "upper_mark_eV": -2.1}, "Pu 5f": {"electrons_per_atom": 5.0, "centre_eV": -1.69, "lower_mark_eV": -3.3, "upper_mark_eV": -0.7}, "N 2p": {"electrons_per_atom": 4.1, "centre_eV": -3.11, "lower_mark_eV": -4.4, "upper_mark_eV": -1.9}}, "states_at_the_fermi_level_per_eV_per_atom": 0.15, "mean_states_per_eV_per_atom_in_ranges_from_the_fermi_level": {"−1.5 to 0 eV": 0.42, "−0.3 to 0 eV": 0.069, "0 to 0.3 eV": 0.63, "0 to 1.5 eV": 0.48}, "shares_at_the_fermi_level_percent": {"Pu 5f": 81, "N 2p": 11, "Pu 6d": 5, "the rest": 3}, "states_at_the_fermi_level_per_eV_per_atom_of_its_element": {"Pu 6d": 0.041, "Pu 5f": 0.61, "N 2p": 0.04}}, "ground_state": {"method": "r²SCAN", "program": "our DFT code", "energy_above_hull_meV_per_atom": 0, "magnetic_order": "ferromagnetic"}, "notes_on_the_results": {"notes": ["Within 1.5 eV of the Fermi level the density of states, per eV and atom and averaged over about 0.1 eV, is highest (0.98) at −1.30 eV. It stays above half of that from −1.78 to −1.02 eV, which reaches beyond those 1.5 eV. Within 1.5 eV of the Fermi level it is lowest (0.052) at −0.20 eV.", "The remaining notes are on the crystal's structure and ground state.", "A distortion to a lower symmetry strains the crystal by up to 0.8% and shifts atoms by up to 0.03 Å, which is averaged out in the structure that is given.", "The ground state's bands, in r²SCAN, touch or overlap only slightly, and that functional can close a real gap."]}, "run_times": {"this_property": ["Our DFT code, r²SCAN single point with density of states (5 atoms, 1,008 k-points, 5,808-point k-mesh for the density of states, spin-polarised): 32 s on 16 vCPUs (AMD EPYC)."]}}